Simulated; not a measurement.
{"material": "amorphous B₅₈Na₁₈Si₁₈Zn₆ oxide", "nominal_atomic_percent": {"B": 24.37, "Na": 7.56, "O": 57.98, "Si": 7.56, "Zn": 2.52}, "how_its_cells_were_made": "The learned potential PET-MAD-S 1.6 cooled 6 melts of about 100 atoms (starting temperature 2900 to 4400 K) at 79 to 120 K/ps, with its pressure corrected to DFT's, to 45% of their starting temperature, and then to 300 K in a few ps. VASP, in r²SCAN+rVV10 without spin, then relaxed each glass's atoms and volume at 0 K. Springs kept the hot anions from pairing. So fast a quench leaves more disorder than a real glass has, and the composition may really crystallise or unmix.", "caution": "Some of these results are doubtful; see the notes after them.", "cells": 6, "density": {"method": "The volume that VASP's r²SCAN+rVV10 gave after the learned potential's quench.", "known_error": "It was 4% from the measured density (root mean square) in 45 oxide glasses and dense films.", "g_per_cm3": 2.34}, "thermal_conductivity": {"method": "Calculated by the harmonic theory of Allen and Feldman, in r²SCAN+rVV10 without spin, by our plane-wave PAW DFT code. That relaxed each cell's atoms again at its volume, to 0.003 eV/Å, and found its force constants by perturbation theory, at 500 eV and Γ. They were interpolated to 4×4×4 wavevectors, with the long-ranged forces of the Born charges. A mode's diffusivity sums its couplings to the others by the heat flux, and we gave that sum's delta function a Gaussian's standard deviation of 1.6 to 1.8 meV, which is four spacings of the lower half of the modes. The modes have Bose–Einstein statistics, and the structure is frozen at every temperature. Anharmonicity, the long free paths of sound waves, any electrons' heat and a film's interfaces are left out.", "known_error": "It usually reads low, and it failed its check on films. For about 55 bulk oxide glasses at room temperature, it gave a median 0.8 of the measured value, and 0.65 to 1.1 for eight in ten. About a quarter of those were measured as diffusivities, which we multiplied by our own heat capacities. For 19 oxide and nitride films the median was 0.8 too, but that range was 0.5 to 1.6, and it predicted the changes between one laboratory's films no better than assuming none. In–Zn and In–Ga–Zn oxides read 0.45 to 0.75, and no oxide of Hf or Zr could be checked. Other temperatures are nearly unchecked, and the cold values can be much lower still, as Si₃N₄'s was at 100 K.", "numerical_tests": "In tests on three to fourteen oxide cells each, other k-points, a higher cutoff or HSE06 moved the value at 300 K by under 2%. Twice the atoms moved Al₂O₃'s by 2%, and SiO₂'s by −1 ± 8%. VASP's force constants, with our own sum, agreed within 3% in two cells.", "cautions": ["Some of these results are doubtful; see the notes after them."], "at_300_k_w_per_m_k": 0.613, "its_standard_error_over_the_cells": 0.02, "by_cell_at_300_k_w_per_m_k": {"1": 0.652, "2": 0.638, "3": 0.597, "4": 0.641, "5": 0.546, "6": 0.603}, "thermal_diffusivity_at_300_k_mm2_per_s": 0.319, "by_temperature_w_per_m_k": {"100 K": 0.335, "150 K": 0.435, "200 K": 0.509, "250 K": 0.566, "300 K": 0.613, "400 K": 0.685, "500 K": 0.735, "600 K": 0.772}, "notes_on_the_results": {"cautions": ["In cells 2, 4 and 5, some interpolated modes away from Γ are imaginary, and are left out."]}}, "minimum_thermal_conductivity": {"method": "Cahill and Pohl's formula, for comparison, with the speeds of sound from Voigt's averages of VASP's r²SCAN+rVV10 elastic constants. For those a learned potential proposed how the ions follow a strain.", "known_error": "For about 75 oxides and nitrides, the value at 300 K was a median 1.0 times the measured one, and 0.7 to 1.6 for eight in ten. Such cells' Young's moduli average about a fifth under the measured ones, so the speeds are probably a tenth low.", "longitudinal_and_transverse_speeds_km_per_s": [4.53, 2.55], "at_300_k_w_per_m_k": 0.91, "at_high_temperature_w_per_m_k": 1.0}, "thermodynamics": {"method": "Our harmonic sums over the same r²SCAN+rVV10 modes of our DFT code, at constant volume.", "known_error": "They weren't checked against measurements. They leave out anharmonicity, expansion, the glass transition and the configurational entropy.", "heat_capacity_j_per_g_k": {"100 K": 0.343, "150 K": 0.492, "200 K": 0.619, "250 K": 0.729, "300 K": 0.823, "400 K": 0.973, "500 K": 1.08, "600 K": 1.16}, "vibrational_entropy_at_300_k_j_per_k_and_mole_of_atoms": 15.3, "zero_point_energy_mev_per_atom": 111.0}, "vibrations": {"method": "Our sums over the same harmonic r²SCAN+rVV10 modes and Allen–Feldman diffusivities of our DFT code, with the cells pooled. A participation ratio is 1 where all atoms share a mode's energy equally.", "known_error": "They weren't checked against measurements. In four cells of various glasses, VASP's wavenumbers agreed within about 5 cm⁻¹ (root mean square). So small a cell describes the lowest band poorly, and overstates a localised mode's participation ratio.", "columns": ["per cent of the modes", "their mean diffusivity in mm²/s", "per cent of the conductivity at 300 K", "their mean participation ratio at Γ", "per cent of the infrared intensity at Γ, by the Born charges of every cell"], "by_wavenumber_per_cm": {"0 to 100": [8.5, 0.577, 26.7, 0.3, 0.3], "100 to 200": [14.3, 0.364, 27.3, 0.28, 1.3], "200 to 300": [10.3, 0.307, 15.3, 0.3, 1.4], "300 to 400": [8.3, 0.273, 9.9, 0.34, 1.4], "400 to 500": [7.7, 0.232, 6.7, 0.34, 2.3], "500 to 600": [7.1, 0.185, 4.2, 0.3, 3.2], "600 to 700": [7.3, 0.17, 3.2, 0.24, 3.6], "700 to 800": [6.5, 0.188, 2.5, 0.25, 3.9], "800 to 900": [4.3, 0.199, 1.4, 0.24, 6.1], "900 to 1000": [4.3, 0.159, 0.8, 0.18, 8.4], "1000 to 1100": [4.8, 0.173, 0.8, 0.16, 13.2], "1100 to 1200": [4.0, 0.136, 0.4, 0.13, 9.9], "1200 to 1300": [2.9, 0.165, 0.2, 0.11, 14.3], "1300 to 1400": [4.0, 0.209, 0.3, 0.13, 14.8], "1400 to 1500": [4.1, 0.291, 0.3, 0.14, 11.5], "1500 to 1600": [1.2, 0.227, 0.1, 0.08, 2.6], "1600 to 1700": [0.1, 0.025, 0.0, 0.02, 0.2], "1900 to 2000": [0.2, 0.022, 0.0, 0.02, 0.6], "2000 to 2100": [0.2, 0.028, 0.0, 0.02, 0.8]}}, "dielectric_response": {"method": "Perturbation theory in r²SCAN+rVV10 by our DFT code, on a shifted 2×2×2 mesh, with the ions' part from the harmonic modes at Γ. One soft mode can dominate that part in a cell, so these are medians over every cell.", "known_error": "These weren't themselves checked against measurements. In 356 oxide cells both constants were a median 2% above those of a method in VASP, whose static constant erred by about 25% against measured oxides. That one was 1.6 to 1.8 times too high for five of nine films with much La or Zr, and only 0.4 to 0.6 of the four highest measured constants, those of Nb₂O₅, SrTa₂O₆, LaLuO₃ and a bismuth borate.", "electronic_dielectric_constant": 2.29, "static_dielectric_constant": 5.31, "mean_born_charges_e": {"B": 2.17, "Na": 1.1, "O": -1.56, "Si": 3.15, "Zn": 1.98}}, "notes_on_the_results": {"caution": ["In these cells, as last relaxed in r²SCAN+rVV10 by our DFT code, boron has only two neighbours within 2 Å at 6 of 146 sites. The learned potential's fast quench often leaves such atoms, which a real glass needn't have. In r²SCAN+rVV10, cells with them typically have a harmonic mode at 1,800 to 2,100 cm⁻¹, which cells without them lack."]}, "run_times": ["r²SCAN+rVV10 relaxation, perturbation theory with a field and Allen–Feldman sums in our DFT code, 6 runs (99 to 100 atoms): 292 to 608 s each on 16 vCPUs (AMD EPYC)."]}